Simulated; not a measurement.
{"formula": "Mn2CoIr", "space_group": "I-4m2", "property": "Mössbauer parameters", "of": {"nucleus": "193Ir"}, "method": {"name": "r²SCAN", "program": "dft", "known_error": "These runs use the DFT code's usual PAW data, as the ground state did."}, "notes": ["The hyperfine field rests on the calculated magnetic order, leaves out its orbital and dipolar parts, which can be as large, and isn't given as a value. It has hardly been tested at this nucleus, and may be several times off.", "Spin–orbit coupling is left out, which can move the gradients at and beside Ir. In our tests it moved some heavy elements' by next to nothing, and Bi's in Bi₂Se₃ by over half.", "The gradients are those of the magnetic state, whose order, uneven filling of the orbitals or slight distortion can give a site a gradient or an asymmetry that the structure's symmetry forbids.", "The remaining notes are on the crystal's structure and ground state.", "r²SCAN puts the magnetic metals Cr, Fe and Co too low in energy beside many of their compounds, so one that has been made can seem unstable, most of all where that element is among its competing phases.", "r²SCAN can give a metal moments that are too large, or that the real one lacks, and can choose the wrong order.", "r²SCAN's large moments on Mn made several metals' volumes over 5% too large in our tests."], "structure": {"cell": {"a": 3.811, "c": 7.205}, "sites": [["Mn", "2a", 0, 0, 0], ["Mn", "2c", 0, 0.5, 0.25], ["Co", "2b", 0, 0, 0.5], ["Ir", "2d", 0, 0.5, 0.75]], "relaxed_in": "r²SCAN", "starting_structure": "a calculated one from the Alexandria database"}, "values": {"sites": {"Ir": {"isomer_shift_mm_per_s": 1.09, "quadrupole_splitting_mm_per_s": 0.8, "Vzz_1e21_V_per_m2": 5.19, "asymmetry": 0, "Vzz_axis": "along c", "contact_hyperfine_field_T": null}}}, "ground_state": {"method": "r²SCAN", "program": "dft", "energy_above_hull_meV_per_atom": 79, "magnetic_order": "ferrimagnetic"}, "notes_on_the_results": {"notes": ["The parameters are for atoms at rest. Velocities are for the γ ray of 73 keV. The splitting has the sign of eQVzz, for the ground level's tabulated quadrupole moment Q of +751 mb (Stone, IAEA, INDC(NDS)-0833, 2021).", "At Ir the calculation gives a contact hyperfine field of +6.2 T, counted as positive along the crystal's net spin moment.", "By Löwdin's projections in the DFT code, Ir's d orbitals hold 8.16 electrons, and dxy + dx²−y² − (dxz + dyz)/2 − dz² is +0.02, with z along the axis of Vzz. These counts move charge from anions to cations, so they compare only between sites with like neighbours, and to about 0.03 electron. A positive imbalance makes Vzz more positive, but uneven p orbitals, which aren't counted, often outweigh it.", "The isomer shift is against Ir metal, from the density at the nucleus by a straight line that is fitted to the measured shifts of 7 sites. So few sites make the known error itself unsure, and five of them are complex ions, which we calculated in salts of our own choice.", "The remaining notes are on the crystal's structure and ground state.", "Another structure of this formula, one built by analogy with a form of Mn₂RhIr, in space group Fm-3m, lies 21 meV per atom below the crystal."]}, "run_times": {"this_property": ["r²SCAN single point with electric field gradients (4 atoms, 21,296 k-points, spin-polarised): 3.4 min on 16 vCPUs (Intel Xeon).", "r²SCAN single point with electric field gradients on a coarser k-mesh as a check (4 atoms, 7,776 k-points, spin-polarised): 2.1 min on 4 vCPUs (Intel Xeon).", "r²SCAN single point (4 atoms, 3,888 k-points, spin-polarised): 1.9 min on 4 vCPUs (AMD EPYC).", "Together these used 70 vCPU-minutes."]}}